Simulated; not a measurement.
{"formula": "Nb4VMo", "space_group": "P-3m1", "property": "electric field gradients and quadrupole couplings", "method": {"name": "r²SCAN", "program": "dft", "known_error": "In our tests on 74 crystals, none a known magnet or with a U, 83 quadrupole couplings lay typically 10% from the measured ones, but small ones can be far off, and in four salts with nearly degenerate d orbitals Fe's Mössbauer splittings were mostly 1.6 to 3 times too large."}, "notes": ["The gradients are for atoms at rest. Vzz is the tensor's principal value of largest size. A coupling is the size of eQVzz/h, for the isotope's tabulated quadrupole moment Q (Stone, IAEA, INDC(NDS)-0833, 2021). A site's number counts its element's sites in the structure's order.", "The gradients are those of the magnetic state, whose order, uneven filling of the orbitals or slight distortion can give a site a gradient or an asymmetry that the structure's symmetry forbids. Where it makes a site's atoms differ, the largest is given. An NQR line leaves out the hyperfine field of that order, which would split it.", "The remaining notes are on the crystal's structure and ground state.", "r²SCAN can give a metal moments that are too large, or that the real one lacks, and can choose the wrong order."], "caution": "Some of these results are doubtful; see the notes after them.", "structure": {"cell": {"a": 4.534, "c": 5.695}, "sites": [["Nb", "2d", "1/3", "2/3", 0.1583], ["Nb", "2d", "1/3", "2/3", 0.6646], ["V", "1a", 0, 0, 0], ["Mo", "1b", 0, 0, 0.5]], "relaxed_in": "r²SCAN", "starting_structure": "a calculated one from the Alexandria database"}, "values": {"sites": {"Nb1": {"Vzz_1e21_V_per_m2": -0.85, "asymmetry": 0.0, "Vzz_axis": "along c (towards a neighbouring Nb)", "isotope": "93Nb", "quadrupole_coupling_size_MHz": 6.56, "highest_NQR_line_MHz": 1.09}, "Nb2": {"Vzz_1e21_V_per_m2": -0.65, "asymmetry": 0.0, "Vzz_axis": "along c (towards a neighbouring Nb)", "isotope": "93Nb", "quadrupole_coupling_size_MHz": 5.05, "highest_NQR_line_MHz": 0.842}, "V": {"Vzz_1e21_V_per_m2": 0.29, "asymmetry": 0.0, "isotope": "51V", "quadrupole_coupling_size_MHz": 0.367, "highest_NQR_line_MHz": 0.079}, "Mo": {"Vzz_1e21_V_per_m2": -2.13, "asymmetry": 0.0, "isotope": "95Mo", "quadrupole_coupling_size_MHz": 1.14, "highest_NQR_line_MHz": 0.341}}}, "ground_state": {"method": "r²SCAN", "program": "dft", "energy_above_hull_meV_per_atom": 65, "magnetic_order": "ferromagnetic", "kind_of_order_is_decided_in_this_method": false}, "notes_on_the_results": {"notes": ["By Löwdin's projections, Nb1's d orbitals hold 4.40 electrons, and dxy + dx²−y² − (dxz + dyz)/2 − dz² is −0.01, with z along the axis of Vzz; Nb2's d orbitals hold 4.37 electrons, and dxy + dx²−y² − (dxz + dyz)/2 − dz² is 0.00, with z along the axis of Vzz. These counts move charge from anions to cations, so they compare only between sites with like neighbours, and to about 0.03 electron. A positive imbalance makes Vzz more positive, but uneven p orbitals, which aren't counted, often outweigh it.", "At V and Mo, a coarser mesh of k-points may change the gradient by up to a quarter, or by 0.04 × 10²¹ V/m² where it is small.", "The remaining notes are on the crystal's structure and ground state.", "The magnetic order is undecided, since the lowest states are too close to rank with confidence."]}, "run_times": {"this_property": ["r²SCAN single point with electric field gradients, 2 runs (6 atoms, spin-polarised): 33 s (2,112 k-points) and 58 s (3,888 k-points) on 16 vCPUs (AMD EPYC).", "r²SCAN single point (6 atoms, 1,152 k-points, spin-polarised): 74 s on 4 vCPUs (AMD EPYC).", "Together these used 29 vCPU-minutes."]}}